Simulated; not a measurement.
{"formula": "TlSb4F13", "space_group": "I-4", "property": "large polarons", "method": {"name": "r²SCAN, by Fröhlich's model and Feynman's solution of it, from the band masses, the Born charges and the vibrations at Γ", "program": "dft", "known_error": "In our tests on six simple semiconductors and halides, the electrons' coupling lay within 20% of the value that follows from measurements in five (listed by Devreese, arXiv:cond-mat/0004497) and was half of it in CuCl (whose measured phonon we took from memory), and holes, edges of d or f bands and compounds of Pb, Bi or Po weren't tested."}, "notes": ["Spin–orbit coupling is left out. Where an edge is made of the levels of Tl or Sb, other than s levels, it can change that carrier's mass severalfold, and the other values change with the mass.", "Masses are in electron masses, at the polar phonons' energy from each band edge, and α is the Fröhlich coupling. The model leaves out short-range forces, which can trap a carrier whatever its α.", "Here k is in the reciprocal vectors of the cell that is given.", "The remaining notes are on the crystal's structure and ground state.", "Without spin–orbit coupling, the gap in r²SCAN of a halide of Tl or Pb is typically about 10% too narrow."], "caution": "Some of these results are doubtful; see the notes after them.", "values": {"electron_frohlich_coupling": 9.01, "electron_polaron_binding_meV": null, "electron_polaron_mass_m_e": null, "hole_frohlich_coupling": 19.5, "hole_polaron_binding_meV": null, "hole_polaron_mass_m_e": null, "mean_longitudinal_polar_phonon_meV": 28}, "structure": {"cell": {"a": 9.559, "c": 6.564}, "sites": [["Tl", "2a", 0, 0, 0], ["Sb", "8g", 0.0218, 0.3003, 0.4958], ["F", "2c", 0, 0.5, 0.25], ["F", "8g", 0.0736, 0.8489, 0.6542], ["F", "8g", 0.0813, 0.3676, 0.904], ["F", "8g", 0.0993, 0.7653, 0.2774]], "relaxed_in": "r²SCAN", "starting_structure": "a measured one from the Crystallography Open Database"}, "ground_state": {"method": "r²SCAN", "program": "dft", "energy_above_hull_meV_per_atom": 0, "magnetic_order": "none"}, "notes_on_the_results": {"notes": ["ε∞ is 2.76 and ε₀ is too large to be sure of, and 1/ε∞ − 1/ε₀, as a mean over directions, is 0.319. The longitudinal polar modes that screen most lie between 8 and 72 meV. One mean stands for them only roughly.", "Electrons, at the zone-boundary point k = (1, 0, 0): the conductivity mass is 1.3, and α uses ⟨√m⟩² = 1.4. Summed over the polar modes, α is 9.01, and with a mean phonon of 28 meV the length √(ħ/2mω) is 10.0 Å. The polaron is bound by 318 meV, and its mass is 110. The polaron's binding and mass count as no value, since so strongly coupled a carrier may well trap itself and hop, which a large polaron's model doesn't describe.", "Holes, at Γ: the conductivity mass is 6.4, and α uses ⟨√m⟩² = 6.5. Summed over the polar modes, α is 19.53, and with a mean phonon of 28 meV the length √(ħ/2mω) is 4.6 Å. The polaron is bound by 1200 meV, and its mass is 17000. The polaron's binding and mass count as no value, since so strongly coupled a carrier may well trap itself and hop, which a large polaron's model doesn't describe."]}, "run_times": {"this_property": ["r²SCAN DFPT Γ-point phonons, permittivity and Born charges with their ground state (18 atoms, 32 k-points, further k-points of its own for the field's response): 31 s on 16 vCPUs (AMD EPYC).", "r²SCAN single point with band energies, 2 runs (18 atoms, 32 k-points, bands at 49 k-points): 11 to 15 s each on 16 vCPUs (AMD EPYC).", "Together these used 15 vCPU-minutes."]}}